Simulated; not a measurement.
{"material": "La₀.₅Bi₀.₅InO₃/SrSnO₃ on NdScO₃(001)", "family": "junctions of perovskite oxides", "design": {"substrate": "NdScO3", "face": "001", "first": "La0.5Bi0.5InO3", "second": "SrSnO3"}, "junction": "La₀.₅Bi₀.₅InO₃/SrSnO₃ on NdScO₃(001)", "structure": "perovskite", "substrate": "NdScO₃", "face": "(001)", "method": {"program": "dft", "version": "0.2.0 for most permittivities and relaxations of superlattices", "settings": "PAW at 520 eV. Each layer is relaxed in r²SCAN as a strained bulk crystal. Its band edges are those of a dielectric-dependent hybrid, which is PBE0 with its share of exact exchange set once to the inverse of the layer's electronic permittivity in r²SCAN. r²SCAN adds the shifts from a finer k-mesh and from spin–orbit coupling. The potentials at the atoms of an r²SCAN superlattice line up the two layers, whose middles are held while the interfaces relax, and the barriers are the mean of its two interfaces'."}, "check_against_measurements": {"summary": "The barrier for holes was compared with five measured junctions (Schafranek et al., 2011; Treske et al., 2015; Baniecki et al., 2017; Kim et al., 2019; Hoffmann et al., 2026), which are too few for a verdict. Two of the five are photoemission values that their authors think 0.3 and 0.4 eV too small, and two more junctions were left out since laboratories disagree. Its mean error was 0.58 eV in a value, more than the measured values' mean size of 0.34 eV, and 0.43 eV in a change between two junctions, which beats predicting no change (0.73 eV) only through one of the five. Two barriers calculated as 1.1 eV were measured as 0.16 and 0.30 eV, and one calculated as −0.54 eV as 0.15 eV. HSE06, which hadn't been chosen beforehand, did better on the same five, with 0.37 eV in a value and 0.16 eV in a change. The barrier for electrons did worse than predicting no change, with a mean error of 1.2 eV on six junctions, whose values were derived from valence offsets and gaps, or from tunnelling fits that their authors call underestimates (Kim et al., 2017 and 2019; Cho et al., 2021). Alloys and the gaps are unchecked.", "properties": {"barrier for holes": {"bar": "missed, with too few cases, an error in a change of 0.43 eV, against a bar of 0.35 and 0.73 for predicting no change, and an error in a value of 0.58 eV, against a bar of 0.17", "least_change_taken_as_resolved": "0.75 eV"}}, "failed": {"barrier for electrons": "an error in a change of 0.83 eV, against a bar of 0.13 and 0.27 for predicting no change"}}, "warnings": "An alloy is one small ordered cell, the interfaces are undoped, and the atoms don't vibrate. Whether a layer could be grown, or would relax its strain, separate or take another structure, is untested. Each bulk layer keeps a centre of inversion, so a ferroelectric is calculated unpolarised. The superlattice's free planes can polarise. In five junctions with a titanate, barring their moves in the plane changed the r²SCAN line-up by up to 0.05 eV. Relaxed in the DFT code's r²SCAN, eleven alloys' lattice constants lay from 0.1% below to 0.8% above the interpolated ones, so an alloy's strains can be out by that much. Two B cations in equal amounts are in rock-salt order, whose gap may be far from a random alloy's. The layers share an AO plane at one interface and a BO₂ plane at the other, and the barriers are the mean of the two. Those planes leave no charge even where the cations' valences differ, so any electron gas is left out.", "definitions": "The barrier for electrons is the second layer's conduction edge less the first's, and that for holes is the first's valence edge less the second's. Of the four methods, the last is the result, and the only one that the check against measurements speaks of. The substrate only sets the lattice in the plane. Strain is positive under tension, against a lattice that in an alloy is interpolated linearly between calculated ones.", "barriers_from_the_first_layer_into_the_second_eV": {"r²SCAN": {"electrons": -1.7, "holes": 0.79}, "HSE06": {"electrons": -1.771, "holes": 1.084}, "dielectric-dependent hybrid": {"electrons": -1.631, "holes": 1.389}, "that hybrid with spin–orbit coupling": {"electrons": -0.995, "holes": 1.387}}, "calculated_alignment": "staggered (type II)", "layers": [{"material": "La₀.₅Bi₀.₅InO₃", "is_an_ordered_model_of_an_alloy": true, "strains_along_the_cell_vectors_in_the_plane_percent": [-2.27, -2.27], "principal_strains_in_the_plane_percent": [-2.27, -2.27], "strain_along_the_growth_percent": 2.93, "mean_bonds_A": {"In–O": 2.162}, "mean_B_O_B_angles_degrees": {"in the plane": 141.1, "across the plane": 144.1}, "electronic_permittivity_r2scan": 5.1, "share_of_exact_exchange": 0.196, "orbitals_of_the_edges_r2scan": {"valence": {"O 2s": 0.006, "O 2p": 0.821, "In 5p": 0.008, "In 4d": 0.005, "La 5d": 0.012, "Bi 6s": 0.139}, "conduction": {"O 2s": 0.109, "O 2p": 0.134, "In 5s": 0.103, "In 5p": 0.073, "La 5d": 0.127, "La 4f": 0.006, "Bi 6s": 0.005, "Bi 6p": 0.439}}, "gap_eV": {"r²SCAN": 3.64, "HSE06": 4.337, "dielectric-dependent hybrid": 4.647, "that hybrid with spin–orbit coupling": 4.018}, "structure_before_relaxing_A": {"symbols": ["O", "O", "O", "O", "O", "O", "O", "O", "O", "O", "O", "O", "In", "In", "In", "In", "La", "Bi", "La", "Bi"], "cell": [[5.683, 0.0, 0.0], [0.0, 5.683, 0.0], [0.0, 0.0, 8.338085]], "positions": [[1.278675, 1.562825, -0.208443], [4.120175, 1.278675, 0.208443], [1.562825, 4.404325, -0.208443], [4.404325, 4.120175, 0.208443], [0.284162, 0.0, 2.084521], [2.557338, 2.8415, 2.084521], [1.278675, 1.562825, 4.377486], [4.120175, 1.278675, 3.960599], [1.562825, 4.404325, 4.377486], [4.404325, 4.120175, 3.960599], [-0.284162, 0.0, 6.253564], [3.125662, 2.8415, 6.253564], [0.0, 0.0, 0.0], [2.8415, 2.8415, 0.0], [0.0, 0.0, 4.169043], [2.8415, 2.8415, 4.169043], [2.8415, 0.0, 2.084521], [0.0, 2.8415, 2.084521], [2.8415, 0.0, 6.253564], [0.0, 2.8415, 6.253564]]}, "structure_after_relaxing_A": {"symbols": ["O", "O", "O", "O", "O", "O", "O", "O", "O", "O", "O", "O", "In", "In", "In", "In", "La", "Bi", "La", "Bi"], "cell": [[5.683, 0.0, 0.0], [0.0, 5.683, 0.0], [0.0, 0.0, 8.464732]], "positions": [[1.087649, 1.746184, 7.875604], [3.880537, 1.066812, 0.418417], [1.802463, 4.616188, 8.046315], [4.595351, 3.936816, 0.589128], [0.592095, 0.218677, 2.116183], [2.127889, 3.03722, 2.116183], [1.087649, 1.746184, 4.821494], [3.880537, 1.066812, 3.813949], [1.802463, 4.616188, 4.650783], [4.595351, 3.936816, 3.643238], [5.090905, -0.218677, 6.348549], [3.555111, 2.64578, 6.348549], [0.0, -0.0, 0.0], [2.8415, 2.8415, 0.0], [0.0, -0.0, 4.232366], [2.8415, 2.8415, 4.232366], [2.898672, -0.246991, 2.116183], [-0.078179, 2.63036, 2.116183], [2.784328, 0.246991, 6.348549], [0.078179, 3.05264, 6.348549]]}}, {"material": "SrSnO₃", "is_an_ordered_model_of_an_alloy": false, "strains_along_the_cell_vectors_in_the_plane_percent": [-0.7, -0.7], "principal_strains_in_the_plane_percent": [-0.7, -0.7], "strain_along_the_growth_percent": 0.51, "mean_bonds_A": {"Sn–O": 2.055}, "mean_B_O_B_angles_degrees": {"in the plane": 157.5, "across the plane": 159.3}, "electronic_permittivity_r2scan": 3.96, "share_of_exact_exchange": 0.253, "orbitals_of_the_edges_r2scan": {"valence": {"O 2p": 0.992, "Sr 4p": 0.005}, "conduction": {"O 2s": 0.24, "O 2p": 0.202, "Sn 5s": 0.458, "Sr 4s": 0.008, "Sr 5s": 0.092}}, "gap_eV": {"r²SCAN": 2.73, "HSE06": 3.651, "dielectric-dependent hybrid": 4.406, "that hybrid with spin–orbit coupling": 4.411}, "structure_before_relaxing_A": {"symbols": ["O", "O", "O", "O", "O", "O", "O", "O", "O", "O", "O", "O", "Sn", "Sn", "Sn", "Sn", "Sr", "Sr", "Sr", "Sr"], "cell": [[5.683, 0.0, 0.0], [0.0, 5.683, 0.0], [0.0, 0.0, 8.128134]], "positions": [[1.278675, 1.562825, -0.203192], [4.120175, 1.278675, 0.203192], [1.562825, 4.404325, -0.203192], [4.404325, 4.120175, 0.203192], [0.284166, 0.0, 2.032033], [2.557334, 2.8415, 2.032033], [1.278675, 1.562825, 4.267259], [4.120175, 1.278675, 3.860875], [1.562825, 4.404325, 4.267259], [4.404325, 4.120175, 3.860875], [-0.284166, 0.0, 6.0961], [3.125666, 2.8415, 6.0961], [0.0, 0.0, 0.0], [2.8415, 2.8415, 0.0], [0.0, 0.0, 4.064067], [2.8415, 2.8415, 4.064067], [2.8415, 0.0, 2.032033], [0.0, 2.8415, 2.032033], [2.8415, 0.0, 6.0961], [0.0, 2.8415, 6.0961]]}, "structure_after_relaxing_A": {"symbols": ["O", "O", "O", "O", "O", "O", "O", "O", "O", "O", "O", "O", "Sn", "Sn", "Sn", "Sn", "Sr", "Sr", "Sr", "Sr"], "cell": [[5.683, 0.0, 0.0], [0.0, 5.683, 0.0], [0.0, 0.0, 8.135002]], "positions": [[1.215596, 1.624338, 7.858561], [4.057096, 1.217162, 0.276441], [1.625904, 4.465838, 7.858561], [4.467404, 4.058662, 0.276441], [0.364585, 0.070039, 2.033751], [2.476915, 2.911539, 2.033751], [1.215596, 1.624338, 4.343943], [4.057096, 1.217162, 3.79106], [1.625904, 4.465838, 4.343943], [4.467404, 4.058662, 3.79106], [5.318415, -0.070039, 6.101252], [3.206085, 2.771461, 6.101252], [0.0, -0.0, -0.0], [2.8415, 2.8415, -0.0], [0.0, -0.0, 4.067501], [2.8415, 2.8415, 4.067501], [2.871089, -0.152507, 2.033751], [-0.029589, 2.688993, 2.033751], [2.811911, 0.152507, 6.101252], [0.029589, 2.994007, 6.101252]]}}], "superlattice": {"thicknesses_A": {"La₀.₅Bi₀.₅InO₃": 23.3, "SrSnO₃": 26.4}, "atoms_held": [1, 3, 6, 8, 11, 14, 17, 20, 23, 26, 29, 31, 34, 36, 39, 42, 45, 48, 51, 53, 56, 59, 63, 66, 70, 73, 76, 79, 82, 85, 89, 92, 95, 98, 102, 105, 108, 111, 115, 118], "structure_before_relaxing_A": {"symbols": ["O", "O", "O", "O", "O", "O", "O", "O", "O", "O", "O", "O", "O", "O", "O", "O", "O", "O", "O", "O", "O", "O", "O", "O", "O", "O", "O", "O", "O", "O", "O", "O", "O", "In", "In", "In", "In", "In", "In", "In", "In", "In", "In", "In", "La", "La", "La", "Bi", "Bi", "Bi", "La", "La", "Bi", "Bi", "Bi", "O", "O", "O", "O", "O", "O", "O", "O", "O", "O", "O", "O", "O", "O", "O", "O", "O", "O", "O", "O", "O", "O", "O", "O", "O", "O", "O", "O", "O", "O", "O", "O", "O", "O", "O", "O", "O", "O", "O", "Sn", "Sn", "Sn", "Sn", "Sn", "Sn", "Sn", "Sn", "Sn", "Sn", "Sn", "Sn", "Sn", "Sr", "Sr", "Sr", "Sr", "Sr", "Sr", "Sr", "Sr", "Sr", "Sr", "Sr", "Sr", "Sr"], "cell": [[5.683, 0.0, 0.0], [0.0, 5.683, 0.0], [0.0, 0.0, 49.71677]], "positions": [[1.087649, 1.746184, 49.127642], [1.087649, 1.746184, 7.875604], [1.087649, 1.746184, 16.340336], [3.880537, 1.066812, 8.883149], [3.880537, 1.066812, 17.347881], [1.802463, 4.616188, 49.298352], [1.802463, 4.616188, 8.046315], [1.802463, 4.616188, 16.511047], [4.595351, 3.936816, 9.05386], [4.595351, 3.936816, 17.518592], [0.592095, 0.218677, 2.116183], [0.592095, 0.218677, 10.580915], [0.592095, 0.218677, 19.045647], [2.127889, 3.03722, 2.116183], [2.127889, 3.03722, 10.580915], [2.127889, 3.03722, 19.045647], [1.087649, 1.746184, 4.821494], [1.087649, 1.746184, 13.286226], [1.087649, 1.746184, 21.750958], [3.880537, 1.066812, 3.813949], [3.880537, 1.066812, 12.278681], [3.880537, 1.066812, 20.743413], [1.802463, 4.616188, 4.650783], [1.802463, 4.616188, 13.115515], [1.802463, 4.616188, 21.580247], [4.595351, 3.936816, 3.643238], [4.595351, 3.936816, 12.10797], [4.595351, 3.936816, 20.572702], [5.090905, 5.464323, 6.348549], [5.090905, 5.464323, 14.813281], [3.555111, 2.64578, 6.348549], [3.555111, 2.64578, 14.813281], [3.555111, 2.64578, 23.278013], [0.0, 0.0, -0.0], [0.0, 0.0, 8.464732], [0.0, 0.0, 16.929464], [2.8415, 2.8415, 8.464732], [2.8415, 2.8415, 16.929464], [0.0, 0.0, 4.232366], [0.0, 0.0, 12.697098], [0.0, 0.0, 21.16183], [2.8415, 2.8415, 4.232366], [2.8415, 2.8415, 12.697098], [2.8415, 2.8415, 21.16183], [2.898672, 5.436009, 2.116183], [2.898672, 5.436009, 10.580915], [2.898672, 5.436009, 19.045647], [5.604821, 2.63036, 2.116183], [5.604821, 2.63036, 10.580915], [5.604821, 2.63036, 19.045647], [2.784328, 0.246991, 6.348549], [2.784328, 0.246991, 14.813281], [0.078179, 3.05264, 6.348549], [0.078179, 3.05264, 14.813281], [0.078179, 3.05264, 23.278013], [1.215596, 1.624338, 25.035322], [1.215596, 1.624338, 33.170324], [1.215596, 1.624338, 41.305326], [4.057096, 1.217162, 25.588204], [4.057096, 1.217162, 33.723206], [4.057096, 1.217162, 41.858208], [4.057096, 1.217162, 0.276441], [1.625904, 4.465838, 25.035322], [1.625904, 4.465838, 33.170324], [1.625904, 4.465838, 41.305326], [4.467404, 4.058662, 25.588204], [4.467404, 4.058662, 33.723206], [4.467404, 4.058662, 41.858208], [4.467404, 4.058662, 0.276441], [0.364585, 0.070039, 27.345514], [0.364585, 0.070039, 35.480516], [0.364585, 0.070039, 43.615518], [2.476915, 2.911539, 27.345514], [2.476915, 2.911539, 35.480516], [2.476915, 2.911539, 43.615518], [1.215596, 1.624338, 29.655706], [1.215596, 1.624338, 37.790708], [1.215596, 1.624338, 45.92571], [4.057096, 1.217162, 29.102823], [4.057096, 1.217162, 37.237825], [4.057096, 1.217162, 45.372827], [1.625904, 4.465838, 29.655706], [1.625904, 4.465838, 37.790708], [1.625904, 4.465838, 45.92571], [4.467404, 4.058662, 29.102823], [4.467404, 4.058662, 37.237825], [4.467404, 4.058662, 45.372827], [5.318415, 5.612961, 23.278013], [5.318415, 5.612961, 31.413015], [5.318415, 5.612961, 39.548017], [5.318415, 5.612961, 47.683019], [3.206085, 2.771461, 31.413015], [3.206085, 2.771461, 39.548017], [3.206085, 2.771461, 47.683019], [0.0, 0.0, 25.311763], [0.0, 0.0, 33.446765], [0.0, 0.0, 41.581767], [2.8415, 2.8415, 25.311763], [2.8415, 2.8415, 33.446765], [2.8415, 2.8415, 41.581767], [2.8415, 2.8415, -0.0], [0.0, 0.0, 29.379264], [0.0, 0.0, 37.514266], [0.0, 0.0, 45.649268], [2.8415, 2.8415, 29.379264], [2.8415, 2.8415, 37.514266], [2.8415, 2.8415, 45.649268], [2.871089, 5.530493, 27.345514], [2.871089, 5.530493, 35.480516], [2.871089, 5.530493, 43.615518], [5.653411, 2.688993, 27.345514], [5.653411, 2.688993, 35.480516], [5.653411, 2.688993, 43.615518], [2.811911, 0.152507, 23.278013], [2.811911, 0.152507, 31.413015], [2.811911, 0.152507, 39.548017], [2.811911, 0.152507, 47.683019], [0.029589, 2.994007, 31.413015], [0.029589, 2.994007, 39.548017], [0.029589, 2.994007, 47.683019]]}, "structure_after_relaxing_A": {"symbols": ["O", "O", "O", "O", "O", "O", "O", "O", "O", "O", "O", "O", "O", "O", "O", "O", "O", "O", "O", "O", "O", "O", "O", "O", "O", "O", "O", "O", "O", "O", "O", "O", "O", "In", "In", "In", "In", "In", "In", "In", "In", "In", "In", "In", "La", "La", "La", "Bi", "Bi", "Bi", "La", "La", "Bi", "Bi", "Bi", "O", "O", "O", "O", "O", "O", "O", "O", "O", "O", "O", "O", "O", "O", "O", "O", "O", "O", "O", "O", "O", "O", "O", "O", "O", "O", "O", "O", "O", "O", "O", "O", "O", "O", "O", "O", "O", "O", "O", "Sn", "Sn", "Sn", "Sn", "Sn", "Sn", "Sn", "Sn", "Sn", "Sn", "Sn", "Sn", "Sn", "Sr", "Sr", "Sr", "Sr", "Sr", "Sr", "Sr", "Sr", "Sr", "Sr", "Sr", "Sr", "Sr"], "cell": [[5.683, 0.0, 0.0], [0.0, 5.683, 0.0], [0.0, 0.0, 49.71677]], "positions": [[1.059435, 1.852259, 49.527385], [1.087649, 1.746184, 7.875604], [1.082278, 1.744123, 16.341438], [3.880537, 1.066812, 8.883149], [3.856162, 1.050857, 17.334484], [1.819056, 4.608661, 49.497741], [1.802463, 4.616188, 8.046315], [1.797162, 4.616475, 16.513031], [4.595351, 3.936816, 9.05386], [4.584418, 3.937026, 17.555597], [0.53513, 0.25814, 2.151028], [0.592095, 0.218677, 10.580915], [0.563581, 0.220495, 19.044674], [2.216653, 3.008934, 2.09412], [2.127889, 3.03722, 10.580915], [2.111582, 3.052916, 19.043794], [1.103401, 1.742919, 4.815971], [1.087649, 1.746184, 13.286226], [0.974142, 1.790274, 21.599253], [3.875048, 1.063486, 3.843352], [3.880537, 1.066812, 12.278681], [3.785617, 1.01857, 20.783254], [1.811918, 4.624329, 4.61568], [1.802463, 4.616188, 13.115515], [1.560757, 4.451095, 21.711217], [4.574262, 3.958584, 3.610901], [4.595351, 3.936816, 12.10797], [4.52922, 3.938998, 20.647927], [5.09108, 5.465708, 6.358728], [5.090905, 5.464323, 14.813281], [3.563787, 2.645167, 6.357418], [3.555111, 2.64578, 14.813281], [3.418534, 2.758922, 23.301074], [0.020136, 0.006895, 0.026774], [0.0, 0.0, 8.464732], [-0.011636, -0.002933, 16.928876], [2.8415, 2.8415, 8.464732], [2.841229, 2.841697, 16.930485], [-0.016412, -0.014017, 4.254346], [0.0, 0.0, 12.697098], [-0.049793, 0.026624, 21.156389], [2.873848, 2.851611, 4.240665], [2.8415, 2.8415, 12.697098], [2.794628, 2.823513, 21.186286], [2.894978, 5.453818, 2.155227], [2.898672, 5.436009, 10.580915], [2.883988, 5.436046, 19.019084], [5.661962, 2.577407, 2.015808], [5.604821, 2.63036, 10.580915], [5.616782, 2.634506, 19.114376], [2.781899, 0.247356, 6.340454], [2.784328, 0.246991, 14.813281], [0.087242, 3.039283, 6.341178], [0.078179, 3.05264, 14.813281], [0.118084, 3.168076, 23.184139], [1.222772, 1.648168, 24.916617], [1.215596, 1.624338, 33.170324], [1.21545, 1.623194, 41.303156], [4.065651, 1.241092, 25.669764], [4.057096, 1.217162, 33.723206], [4.05824, 1.222126, 41.859316], [3.919946, 1.207421, 0.460601], [1.605077, 4.448973, 24.970197], [1.625904, 4.465838, 33.170324], [1.621801, 4.466065, 41.303835], [4.441885, 4.112163, 25.725712], [4.467404, 4.058662, 33.723206], [4.461703, 4.064221, 41.858871], [4.492665, 3.970957, 0.496948], [0.415705, 0.109514, 27.334416], [0.364585, 0.070039, 35.480516], [0.365715, 0.074463, 43.618237], [2.447765, 2.910422, 27.337296], [2.476915, 2.911539, 35.480516], [2.464366, 2.914457, 43.612676], [1.232054, 1.62069, 29.674268], [1.215596, 1.624338, 37.790708], [1.2197, 1.62786, 45.938467], [4.07704, 1.23343, 29.103356], [4.057096, 1.217162, 37.237825], [4.056588, 1.233945, 45.3545], [1.626561, 4.464478, 29.657172], [1.625904, 4.465838, 37.790708], [1.623769, 4.465219, 45.930421], [4.466254, 4.075621, 29.096538], [4.467404, 4.058662, 37.237825], [4.455357, 4.064387, 45.352238], [5.197204, 5.469988, 23.321384], [5.32159, 5.613477, 31.410829], [5.318415, 5.612961, 39.548017], [5.285576, 5.588542, 47.65478], [3.210589, 2.778622, 31.411083], [3.206085, 2.771461, 39.548017], [3.218911, 2.753448, 47.709434], [-0.022745, 0.022524, 25.311329], [0.0, 0.0, 33.446765], [-0.001587, 0.001671, 41.581535], [2.887751, 2.860272, 25.304786], [2.8415, 2.8415, 33.446765], [2.838237, 2.843037, 41.581354], [2.799417, 2.862667, 0.027343], [0.012818, 0.007275, 29.374353], [0.0, 0.0, 37.514266], [-0.008229, 0.007256, 45.650466], [2.844454, 2.844769, 29.372843], [2.8415, 2.8415, 37.514266], [2.839538, 2.847591, 45.647269], [2.890237, 5.528497, 27.372322], [2.871089, 5.530493, 35.480516], [2.868776, 5.53209, 43.608913], [5.656648, 2.694407, 27.358972], [5.653411, 2.688993, 35.480516], [5.647404, 2.691035, 43.607526], [2.77399, 0.22387, 23.244729], [2.816284, 0.153678, 31.414519], [2.811911, 0.152507, 39.548017], [2.818769, 0.176137, 47.650164], [0.031995, 2.996842, 31.413197], [0.029589, 2.994007, 39.548017], [0.019565, 3.034322, 47.644868]]}}, "run_times": ["r²SCAN relaxation of a strained layer in the DFT code, 4 runs (20 atoms): 37 to 89 s each on 16 vCPUs (AMD EPYC, Intel Xeon).", "r²SCAN bands and permittivity of a strained layer in the DFT code, 2 runs (20 atoms): 52 to 78 s each on 16 vCPUs (AMD EPYC).", "r²SCAN, HSE06, dielectric-dependent hybrid and spin–orbit levels of a strained layer in the DFT code, 2 runs (20 atoms): 127 to 158 s each on 16 vCPUs (AMD EPYC, Intel Xeon).", "r²SCAN relaxation of the superlattice (120 atoms): 222 s on 16 vCPUs (AMD EPYC)."]}